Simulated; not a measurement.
{"formula": "Sc2CoAg", "space_group": "P4/mmm", "property": "relaxed structure and formation energy", "method": {"name": "r²SCAN", "program": "dft", "known_error": "On magnetic metals in our tests, it missed measured formation enthalpies by 0.08 eV per atom and volumes by 2% on average. Its competing phases and elements may have used any of our builds. Put on one zero, their energies agreed within 0.13 meV per atom in nine of ten, but about one magnetic run in fifty ended in another state."}, "notes": ["A learned potential took the relaxation's first steps, and DFT finished it. No distortion of lower symmetry was looked for, except any that an order of spins or orbitals brings, so the crystal may be unstable against one.", "The hull is built from a list of measured and predicted phases of these elements, in the same method. Most of those were relaxed by a learned potential and then loosely by DFT, which in a few left the potential's cell as it was.", "In our tests the cohesive energies of 22 transition metals missed by 0.4 eV per atom on average, and a compound carries its elements' errors in proportion.", "The states at the Fermi level are averaged over about 0.1 eV.", "The formation energy is relative to hcp Sc (ferromagnetic in r²SCAN, unlike the real metal; the moments lower that metal by about 40 meV per Sc atom), ferromagnetic fcc Co (lower in r²SCAN than its usual form) and fcc Ag.", "r²SCAN puts the magnetic metals Cr, Fe and Co too low in energy beside many of their compounds, so one that has been made can seem unstable, most of all where that element is among its competing phases. In our tests, the formation energies of CoSb, Co₂P, Zr₂Co, HfCo₂, FeGe, FeSi and Cr₃Si lay about 0.1 to 0.2 eV per atom above measured ones, but those of Pt's alloys with Cr or Fe (CrPt₃, FePt, FePt₃ and Fe₃Pt) lay about as far below.", "r²SCAN can give a metal moments that are too large, or that the real one lacks, and can choose the wrong order."], "values": {"formation_energy_eV_per_atom": -0.315, "energy_above_hull_meV_per_atom": 0, "cohesive_energy_eV_per_atom": 4.23, "band_gap_eV": 0.0, "states_at_fermi_level_per_eV_per_atom": 0.57, "unenhanced_sommerfeld_coefficient_mJ_per_K2_per_mol_of_atoms": 1.33, "density_g_per_cm3": 6.0, "volume_Å3_per_atom": 17.78, "magnetic_order": "antiferromagnetic", "kind_of_order_is_decided_in_this_method": true, "net_moment_μB_per_formula_unit": 0.0, "dimensions_of_bonding": 3, "is_polar": false, "nearest_neighbours_Å": {"Sc–Co": 2.73, "Sc–Ag": 2.98}, "neighbours": {"Sc": "4 Co at 2.73 Å, 4 Ag at 2.98 Å and 5 Sc (1 at 3.05 and 4 at 3.20 Å)", "Co": "8 Sc at 2.73 Å and 4 Co at 3.20 Å", "Ag": "8 Sc at 2.98 Å and 4 Ag at 3.20 Å"}, "shortest_distances_of_other_pairs_Å": {"Co–Ag": 3.47}, "lowest_mixture_of_other_formulas": [{"formula": "Sc3Co2Ag", "space_group": "P4/mmm", "share_of_atoms": 0.75, "formation_energy_eV_per_atom": -0.317, "structure_is_by_analogy": true}, {"formula": "ScAg", "space_group": "Pm-3m", "share_of_atoms": 0.25, "formation_energy_eV_per_atom": -0.266, "structure_is_from": "the Materials Project"}], "energy_above_that_mixture_meV_per_atom": -10}, "structure": {"cell": {"a": 3.202, "c": 6.936}, "sites": [["Sc", "2g", 0, 0, 0.2201], ["Co", "1c", 0.5, 0.5, 0], ["Ag", "1d", 0.5, 0.5, 0.5]], "relaxed_in": "r²SCAN", "before_relaxation": {"source": "a calculated one from the Alexandria database", "space_group": "P4/mmm", "cell": {"a": 3.127, "c": 7.266}, "sites": [["Sc", "2g", 0, 0, 0.2129], ["Co", "1c", 0.5, 0.5, 0], ["Ag", "1d", 0.5, 0.5, 0.5]]}}, "notes_on_the_results": {"notes": ["Learned potentials relaxed some other structures of this formula and put them higher, and DFT didn't calculate them. The nearest is in space group Fm-3m, and is estimated to lie about 90 meV per atom higher.", "The relaxed crystal is itself among the listed phases, one from Alexandria."]}, "run_times": {"relaxation_and_ground_state": ["The learned potential PET-OMat, first guess at the structure, which DFT may not use (4 atoms): 9 s on 4 vCPUs (AMD EPYC).", "r²SCAN single point, 8 runs: from 6 s (4 atoms, 576 k-points, light settings) to 23 s (8 atoms, 288 k-points, spin-polarised, light settings) on 4 vCPUs (AMD EPYC), summing to 1.8 min.", "r²SCAN single point, 2 runs (spin-polarised): 19 s (16 atoms, 144 k-points, light settings) and 20 s (8 atoms, 1,452 k-points) on 16 vCPUs (AMD EPYC).", "r²SCAN relaxation (4 atoms, 576 k-points, spin-polarised, 7 steps): 24 s on 4 vCPUs (AMD EPYC).", "r²SCAN relaxation, 2 runs (spin-polarised): 18 s (4 atoms, 2,904 k-points, 6 steps) and 34 s (8 atoms, 1,452 k-points, 5 steps) on 16 vCPUs (AMD EPYC).", "r²SCAN single point with band energies (8 atoms, 1,452 k-points, bands at 169 k-points, spin-polarised): 26 s on 16 vCPUs (AMD EPYC).", "Together these used 41 vCPU-minutes."]}}